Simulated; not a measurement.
{"molecule": "RuCl2Br2", "what": "How dibromodichlororuthenium ionises, takes up an electron and breaks into ions, in the gas", "formula": "Br2Cl2Ru", "about": "Each species is calculated as one molecule in vacuum, in its lowest form found. Molecules are chosen to fill series, and some have never been made.", "series": ["The ions of MCl2Br2, in the gas", "The ions of RuCl2X2, in the gas", "The ions of RuClₙBr2, in the gas", "The ions of RuCl₄₋ₙBrₙ, in the gas", "The ions of RuCl2Brₙ, in the gas", "Ions by the loss of Cl from MCl2Br2, in the gas", "Ions by the loss of Cl from RuCl2X2, in the gas", "Ions by the loss of Cl from RuCl₄₋ₙBrₙ, in the gas", "Ions by the loss of Cl from RuCl2Brₙ, in the gas", "Ions by the loss of Br from MCl2Br2, in the gas", "Ions by the loss of X from RuCl2X2, in the gas", "Ions by the loss of Br from RuClₙBr2, in the gas", "Ions by the loss of Br from RuCl₄₋ₙBrₙ, in the gas"], "method": {"program": "PySCF 2.15.1, with density fitting. Our own code converges most of its orbitals, by direct minimisation, moves the atoms, and does some of its sums in a faster order.", "structures": "Relaxed in ωB97X-D3(BJ) and def2-TZVP (def2-SVP on C and H past 12 atoms), with core potentials beyond Kr, and with diffuse s and p functions for an anion. Differences of its forces gave the harmonic vibrations. Hirshfeld's charges and spins rest on spherical, spin-restricted Hartree–Fock atoms in their ground configurations, with fractional fillings.", "search": "A neutral's shapes, conformers and spins were searched with the learned potential OrbMol-v2, and then with DFT. Each ion was relaxed in its likely spins, first in def2-SVP, from the neutral's structure, from forms that the potential proposed and, with up to 8 atoms, from stretched and bent ones. It's the lowest form that any start reached, even if its bonds changed. Other isomers weren't searched for, and may lie lower.", "energies": "Differences of single points on those structures, with all electrons and scalar relativity (X2C), in x2c-TZVPPall with diffuse s, p and d functions (on H, x2c-TZVPall with a diffuse s). Each electronic state is the lowest found in ωB97X-D3(BJ), and the other methods start from it. Open shells are unrestricted, and so is a singlet where that was found to lower it. The main method is ωB97M-V, whose VV10 term is added after convergence, and B2GP-PLYP is a double hybrid. Each species has the spin that is lowest in ωB97M-V, unless all three other functionals put another lower. PBE0, and r²SCAN more so, tend to spread a hole or an extra electron too widely, which makes such ions too stable. An anion counts only if it holds its electron, in ωB97M-V and at its own structure, since the energy of one that doesn't depends on the basis.", "CCSD(T)": "On BHandHLYP's determinant of the same state, in x2c-QZVPPall with diffuse s to f functions (on H, x2c-TZVPPall with diffuse s and p). The empty orbitals are cut to the natural ones with fillings over about 10⁻⁴, and MP2 adds the rest. The valence is correlated, with the outer core of groups 1 to 12 and the filled d shell of groups 13 and 14. It isn't extrapolated to a complete basis.", "shared_terms": "Every method's value includes the same spin–orbit shift, from two-component X2C with Boettger's screening, in a split-valence basis, with 30% exact and 70% non-collinear Slater exchange, whose spin part is scaled where a transition metal's spin would otherwise change. In tests that scaling itself lowered a state by up to 0.14 eV (2% of an ionisation energy), and which states had it isn't recorded. The shift can also miss much of a degenerate level's lowering, which matters most in small radicals of heavy metals. Adiabatic values and thresholds are for 0 K, with the same unscaled zero-point energies. Vertical ones have none. An affinity is positive where the anion lies below the neutral."}, "checks_against_measurements": ["On 24 measured vertical ionisation energies of transition metals' compounds (d⁰ and d¹⁰ halides and oxides, metallocenes and two carbonyls), ωB97M-V is off by a mean of 0.22 eV (2.3%), which passes the limit of 5% that was set beforehand, as do its trends. It had no case like this one, so this counts as unchecked.", "On 23 measured adiabatic ionisation energies of transition metals' compounds (small oxides, carbonyls, Cp compounds and three monofluorides), ωB97M-V is off by a mean of 0.22 eV (2.9%), which passes the limit of 5% that was set beforehand, as do its trends. It had no case like this one, so this counts as unchecked.", "On 36 measured adiabatic electron affinities of transition metals' compounds (mostly oxides and carbonyls, with only two halides), ωB97M-V is off by a mean of 0.20 eV (9.8%), which passes the limit of 12% that was set beforehand, as do its trends. It had no case like this one, so this counts as unchecked.", "On 14 measured vertical detachment energies (two thirds of them of metal halides' closed-shell anions), ωB97M-V is off by a mean of 0.13 eV (2.7%), but that is too few to judge. It gave no value for 1 more. Its mean signed error is -2.0%, and its largest is 0.22 eV. Its differences between related molecules are 17% off, and 5 of the 5 that are clearly not zero have the right sign. The other methods' mean errors are PBE0-D3(BJ) 11.1% on 14, r²SCAN-D4 15.0% on 14, B2GP-PLYP-D3(BJ) 5.4% on 14, CCSD(T) 1.2% on 14.", "On 16 measured thresholds of dissociative ionisation (of halomethanes, three hydrides and three carbonyls), ωB97M-V is off by a mean of 0.25 eV (2.1%), which passes the limit of 3% that was set beforehand, as do its trends. It had no case like this one, so this counts as unchecked.", "Vertical affinities and the other thresholds have no check of their own."], "check_of_the_search": "120 of these molecules, of up to 25 atoms, were drawn at random and calculated again from other starts, with twice the search. Of 63 main-group ones, 59 kept their ionisation energies and adiabatic affinity within 0.05 eV (about 0.5% of an ionisation energy), and in 1 a value changed by over 0.2 eV or only one search found the ion. Of 57 with a transition metal, 54 kept their ionisation energies and adiabatic affinity within 0.05 eV (about 0.5% of an ionisation energy), and in none a value changed by over 0.2 eV or only one search found the ion.", "check_in_a_second_code": "Psi4 1.11 repeated ωB97M-V's single points for 56 small molecules drawn at random, from its own first guess and with no search for the electronic state. Of 99 adiabatic ionisation energies and affinities, 88 agree within 0.02 eV (about 0.2% of an ionisation energy, or 1% of an affinity), and 9 differ by over 0.1 eV. In 8 of those Psi4's total energies are the higher, as they would be if it stopped in a higher state. The median difference is 0.3 meV. ", "doubts": ["Some of these results are doubtful; see the notes after them."], "ionisation": {"vertical_ionisation_energy": {"eV": {"ωB97M-V": 9.55, "PBE0-D3(BJ)": 9.18, "r²SCAN-D4": 8.85, "B2GP-PLYP-D3(BJ)": 8.95, "CCSD(T)": 9.22}, "agreement": "They agree on its sign, and span 0.70 eV (7% of ωB97M-V's).", "of_which_eV": {"spin–orbit": -0.02}}, "adiabatic_ionisation_energy": {"eV": {"ωB97M-V": 9.5, "PBE0-D3(BJ)": 9.14, "r²SCAN-D4": 8.88, "B2GP-PLYP-D3(BJ)": 8.95, "CCSD(T)": 9.25}, "agreement": "They agree on its sign, and span 0.62 eV (7% of ωB97M-V's).", "of_which_eV": {"zero-point": 0.01, "spin–orbit": -0.02}}, "the_ion's_relaxation_from_the_neutral's_structure_in_ωB97M-V_eV": -0.06, "the_orbital_that_is_emptied_in_ωB97M-V": {"percent_on": {"Ru 4d": 54, "Br 4p": 26, "Cl 3p": 20}, "rms_radius_Å": 1.9, "without_that_electron_it_is_a": "doublet"}}, "attachment": {"vertical_electron_affinity": {"eV": {"ωB97M-V": 3.13, "PBE0-D3(BJ)": 2.95, "r²SCAN-D4": 2.73, "B2GP-PLYP-D3(BJ)": 2.71, "CCSD(T)": 2.96}, "agreement": "They agree on its sign, and span 0.42 eV (13% of ωB97M-V's).", "of_which_eV": {"spin–orbit": 0.01}}, "adiabatic_electron_affinity": {"eV": {"ωB97M-V": 4.15, "PBE0-D3(BJ)": 3.99, "r²SCAN-D4": 3.86, "B2GP-PLYP-D3(BJ)": 3.71, "CCSD(T)": 4.09}, "agreement": "They agree on its sign, and span 0.44 eV (11% of ωB97M-V's).", "of_which_eV": {"zero-point": 0.02, "spin–orbit": -0.02}}, "anion's_vertical_detachment_energy": {"eV": {"ωB97M-V": 4.94, "PBE0-D3(BJ)": 4.48, "r²SCAN-D4": 4.23, "B2GP-PLYP-D3(BJ)": 4.53, "CCSD(T)": 4.67}, "agreement": "They agree on its sign, and span 0.71 eV (14% of ωB97M-V's).", "of_which_eV": {"spin–orbit": -0.01}}, "the_ion's_relaxation_from_the_neutral's_structure_in_ωB97M-V_eV": -1.03, "the_extra_electron's_orbital_in_the_relaxed_anion_in_ωB97M-V": {"percent_on": {"Ru 4d": 84, "Ru 5s": 9}, "rms_radius_Å": 1.2, "without_that_electron_it_is_a": "quintet"}}, "breaking": {"a_threshold_is": "The least energy that an electron has to bring, for two parts at rest in their lowest forms. An ion can appear later than that, since no barrier or rate of breaking is calculated, and attachment happens only at the molecule's resonances, which aren't calculated either. A negative threshold means that the step gives out energy. To break a bond into neutrals or an ion pair, an electron usually has to excite the molecule first, which can take several eV more than the energy given. Only the breaks that are listed were calculated, and another, such as one within a ligand or the loss of H2 or HX, may need less.", "breaks": [{"parts": [{"species": "RuClBr2", "name": "dibromochlororuthenium", "spins": {"RuClBr2": "quartet", "RuClBr2⁺": "triplet", "RuClBr2⁻": "quintet"}, "in_ωB97M-V_eV": {"adiabatic ionisation energy": 9.42, "adiabatic electron affinity": 3.91}}, {"species": "Cl", "name": "chlorine atom", "spins": {"Cl": "doublet", "Cl⁺": "triplet", "Cl⁻": "singlet"}, "in_ωB97M-V_eV": {"adiabatic ionisation energy": 12.99, "adiabatic electron affinity": 3.59}}], "thresholds": [{"bond dissociation energy at 0 K": "RuCl2Br2 → RuClBr2 + Cl", "eV": {"ωB97M-V": 2.42, "PBE0-D3(BJ)": 2.48, "r²SCAN-D4": 2.66, "B2GP-PLYP-D3(BJ)": 2.74, "CCSD(T)": 2.45}, "agreement": "They agree on its sign, and span 0.32 eV (13% of ωB97M-V's).", "of_which_eV": {"zero-point": -0.04, "spin–orbit": -0.04}}, {"dissociative ionisation": "e⁻ + RuCl2Br2 → RuClBr2⁺ + Cl + 2 e⁻", "eV": {"ωB97M-V": 11.84, "PBE0-D3(BJ)": 11.65, "r²SCAN-D4": 11.59, "B2GP-PLYP-D3(BJ)": 11.67, "CCSD(T)": 11.64}, "agreement": "They agree on its sign, and span 0.25 eV (2% of ωB97M-V's).", "of_which_eV": {"zero-point": -0.03, "spin–orbit": -0.04}, "dissociation_energy_of_RuCl2Br2⁺_into_these_in_ωB97M-V_eV": 2.35}, {"dissociative ionisation": "e⁻ + RuCl2Br2 → RuClBr2 + Cl⁺ + 2 e⁻", "eV": {"ωB97M-V": 15.41, "PBE0-D3(BJ)": 15.45, "r²SCAN-D4": 15.68, "B2GP-PLYP-D3(BJ)": 15.62, "CCSD(T)": 15.35}, "agreement": "They agree on its sign, and span 0.33 eV (2% of ωB97M-V's).", "of_which_eV": {"zero-point": -0.04, "spin–orbit": -0.01}, "dissociation_energy_of_RuCl2Br2⁺_into_these_in_ωB97M-V_eV": 5.91}, {"dissociative attachment": "e⁻ + RuCl2Br2 → RuClBr2⁻ + Cl", "eV": {"ωB97M-V": -1.48, "PBE0-D3(BJ)": -1.14, "r²SCAN-D4": -0.75, "B2GP-PLYP-D3(BJ)": -0.91, "CCSD(T)": -1.38}, "agreement": "They agree on its sign, and span 0.73 eV (49% of ωB97M-V's).", "of_which_eV": {"zero-point": -0.06, "spin–orbit": -0.01}, "dissociation_energy_of_RuCl2Br2⁻_into_these_in_ωB97M-V_eV": 2.66}, {"dissociative attachment": "e⁻ + RuCl2Br2 → RuClBr2 + Cl⁻", "eV": {"ωB97M-V": -1.16, "PBE0-D3(BJ)": -1.04, "r²SCAN-D4": -0.91, "B2GP-PLYP-D3(BJ)": -0.77, "CCSD(T)": -1.07}, "agreement": "They agree on its sign, and span 0.39 eV (34% of ωB97M-V's).", "of_which_eV": {"zero-point": -0.04, "spin–orbit": 0.0}, "dissociation_energy_of_RuCl2Br2⁻_into_these_in_ωB97M-V_eV": 2.98}, {"ion pair": "e⁻ + RuCl2Br2 → RuClBr2⁺ + Cl⁻ + e⁻", "eV": {"ωB97M-V": 8.26, "PBE0-D3(BJ)": 8.13, "r²SCAN-D4": 8.02, "B2GP-PLYP-D3(BJ)": 8.16, "CCSD(T)": 8.11}, "agreement": "They agree on its sign, and span 0.24 eV (3% of ωB97M-V's).", "of_which_eV": {"zero-point": -0.03, "spin–orbit": 0.0}}]}, {"parts": [{"species": "RuCl2Br", "name": "bromodichlororuthenium", "spins": {"RuCl2Br": "quartet", "RuCl2Br⁺": "triplet", "RuCl2Br⁻": "quintet"}, "in_ωB97M-V_eV": {"adiabatic ionisation energy": 9.59, "adiabatic electron affinity": 3.85}}, {"species": "Br", "name": "bromine atom", "spins": {"Br": "doublet", "Br⁺": "triplet", "Br⁻": "singlet"}, "in_ωB97M-V_eV": {"adiabatic ionisation energy": 11.71, "adiabatic electron affinity": 3.23}}], "thresholds": [{"bond dissociation energy at 0 K": "RuCl2Br2 → RuCl2Br + Br", "eV": {"ωB97M-V": 1.8, "PBE0-D3(BJ)": 1.97, "r²SCAN-D4": 2.15, "B2GP-PLYP-D3(BJ)": 2.26, "CCSD(T)": 1.93}, "agreement": "They agree on its sign, and span 0.46 eV (26% of ωB97M-V's).", "of_which_eV": {"zero-point": -0.03, "spin–orbit": -0.15}}, {"dissociative ionisation": "e⁻ + RuCl2Br2 → RuCl2Br⁺ + Br + 2 e⁻", "eV": {"ωB97M-V": 11.39, "PBE0-D3(BJ)": 11.32, "r²SCAN-D4": 11.26, "B2GP-PLYP-D3(BJ)": 11.39, "CCSD(T)": 11.3}, "agreement": "They agree on its sign, and span 0.13 eV (1% of ωB97M-V's).", "of_which_eV": {"zero-point": -0.02, "spin–orbit": -0.15}, "dissociation_energy_of_RuCl2Br2⁺_into_these_in_ωB97M-V_eV": 1.89}, {"dissociative ionisation": "e⁻ + RuCl2Br2 → RuCl2Br + Br⁺ + 2 e⁻", "eV": {"ωB97M-V": 13.51, "PBE0-D3(BJ)": 13.72, "r²SCAN-D4": 13.96, "B2GP-PLYP-D3(BJ)": 13.93, "CCSD(T)": 13.6}, "agreement": "They agree on its sign, and span 0.45 eV (3% of ωB97M-V's).", "of_which_eV": {"zero-point": -0.03, "spin–orbit": -0.2}, "dissociation_energy_of_RuCl2Br2⁺_into_these_in_ωB97M-V_eV": 4.01}, {"dissociative attachment": "e⁻ + RuCl2Br2 → RuCl2Br⁻ + Br", "eV": {"ωB97M-V": -2.05, "PBE0-D3(BJ)": -1.6, "r²SCAN-D4": -1.22, "B2GP-PLYP-D3(BJ)": -1.37, "CCSD(T)": -1.87}, "agreement": "They agree on its sign, and span 0.83 eV (40% of ωB97M-V's).", "of_which_eV": {"zero-point": -0.06, "spin–orbit": -0.13}, "dissociation_energy_of_RuCl2Br2⁻_into_these_in_ωB97M-V_eV": 2.09}, {"dissociative attachment": "e⁻ + RuCl2Br2 → RuCl2Br + Br⁻", "eV": {"ωB97M-V": -1.43, "PBE0-D3(BJ)": -1.29, "r²SCAN-D4": -1.18, "B2GP-PLYP-D3(BJ)": -0.98, "CCSD(T)": -1.34}, "agreement": "They agree on its sign, and span 0.45 eV (31% of ωB97M-V's).", "of_which_eV": {"zero-point": -0.03, "spin–orbit": 0.01}, "dissociation_energy_of_RuCl2Br2⁻_into_these_in_ωB97M-V_eV": 2.72}, {"ion pair": "e⁻ + RuCl2Br2 → RuCl2Br⁺ + Br⁻ + e⁻", "eV": {"ωB97M-V": 8.16, "PBE0-D3(BJ)": 8.05, "r²SCAN-D4": 7.94, "B2GP-PLYP-D3(BJ)": 8.16, "CCSD(T)": 8.04}, "agreement": "They agree on its sign, and span 0.22 eV (3% of ωB97M-V's).", "of_which_eV": {"zero-point": -0.02, "spin–orbit": 0.0}}]}], "notes": ["In ωB97M-V the lowest dissociative ionisation here is e⁻ + RuCl2Br2 → RuCl2Br⁺ + Br + 2 e⁻, at 11.39 eV. It's the lowest in the other methods too.", "In ωB97M-V the lowest dissociative attachment here is e⁻ + RuCl2Br2 → RuCl2Br⁻ + Br, at -2.05 eV. It's the lowest in the other methods too."]}, "structures": [{"species": "RuCl2Br2", "spin": "singlet", "spins_relaxed": ["singlet", "triplet", "quintet"], "electronic_energies_of_other_low_spins_over_this_one_eV": {"triplet": {"ωB97M-V": 0.26, "PBE0-D3(BJ)": 0.16, "r²SCAN-D4": 0.15, "B2GP-PLYP-D3(BJ)": 0.32}, "quintet": {"ωB97M-V": 0.33, "PBE0-D3(BJ)": 0.09, "r²SCAN-D4": -0.01, "B2GP-PLYP-D3(BJ)": 0.33}}, "starts_relaxed": {"by the learned potential": 54, "by DFT": 17}, "in_ωB97X-D3(BJ)": {"parts": [{"part": "Ru", "count": 1, "Hirshfeld_charge_e": 0.45}, {"part": "Cl", "count": 2, "distances_Å": {"Ru–Cl": 2.16}, "Hirshfeld_charge_e": -0.13}, {"part": "Br", "count": 2, "distances_Å": {"Ru–Br": 2.297}, "Hirshfeld_charge_e": -0.09}], "angles_degrees": {"Br–Ru–Br": [106], "Br–Ru–Cl": [109, 110], "Cl–Ru–Cl": [113]}, "zero_point_energy_eV": 0.12, "harmonic_wavenumbers_cm⁻¹": "68 80 82 84 97 301 336 439 458", "atoms_Å": "Ru 0.000 0.000 0.000; Cl -0.724 -0.073 2.034; Cl -1.182 -1.205 -1.348; Br 0.014 2.179 -0.726; Br 2.184 -0.709 -0.064"}}, {"species": "RuCl2Br2⁺", "spin": "doublet", "⟨S²⟩_in_ωB97M-V": 0.76, "spins_relaxed": ["doublet", "quartet"], "electronic_energies_of_other_low_spins_over_this_one_eV": {"quartet": {"ωB97M-V": 0.3, "PBE0-D3(BJ)": 0.19, "r²SCAN-D4": 0.14, "B2GP-PLYP-D3(BJ)": 0.4}}, "starts_relaxed": {"by the learned potential": 26, "by DFT": 17}, "in_ωB97X-D3(BJ)": {"parts": [{"part": "Ru", "count": 1, "Hirshfeld_charge_e": 0.57, "Hirshfeld_spin": 0.59}, {"part": "Cl", "count": 2, "distances_Å": {"Ru–Cl": 2.113}, "Hirshfeld_charge_e": 0.07, "Hirshfeld_spin": 0.09}, {"part": "Br", "count": 2, "distances_Å": {"Ru–Br": 2.251}, "Hirshfeld_charge_e": 0.15, "Hirshfeld_spin": 0.11}], "angles_degrees": {"Br–Ru–Br": [104], "Br–Ru–Cl": [108], "Cl–Ru–Cl": [119]}, "zero_point_energy_eV": 0.132, "harmonic_wavenumbers_cm⁻¹": "64 91 96 103 109 326 366 463 510", "atoms_Å": "Ru 0.000 0.000 0.000; Cl -0.593 0.003 2.029; Cl -1.107 -1.162 -1.376; Br 0.029 2.128 -0.734; Br 2.158 -0.634 -0.107"}}, {"species": "RuCl2Br2⁻", "spin": "quartet", "⟨S²⟩_in_ωB97M-V": 3.77, "spins_relaxed": ["doublet", "quartet", "sextet"], "electronic_energies_of_other_low_spins_over_this_one_eV": {"sextet": {"ωB97M-V": 0.15, "PBE0-D3(BJ)": 0.07, "r²SCAN-D4": 0.05, "B2GP-PLYP-D3(BJ)": 0.1}, "doublet": {"ωB97M-V": 0.3, "PBE0-D3(BJ)": 0.42, "r²SCAN-D4": 0.52, "B2GP-PLYP-D3(BJ)": 0.33}}, "starts_relaxed": {"by the learned potential": 66, "by DFT": 28}, "in_ωB97X-D3(BJ)": {"parts": [{"part": "Ru", "count": 1, "Hirshfeld_charge_e": 0.34, "Hirshfeld_spin": 2.45}, {"part": "Cl", "count": 2, "distances_Å": {"Ru–Cl": 2.278}, "Hirshfeld_charge_e": -0.34, "Hirshfeld_spin": 0.14}, {"part": "Br", "count": 2, "distances_Å": {"Ru–Br": 2.421}, "Hirshfeld_charge_e": -0.33, "Hirshfeld_spin": 0.13}], "angles_degrees": {"Br–Ru–Br": [90], "Br–Ru–Cl": [90, 176], "Cl–Ru–Cl": [90]}, "zero_point_energy_eV": 0.104, "harmonic_wavenumbers_cm⁻¹": "15i 109 113 127 162 216 250 343 359", "atoms_Å": "Ru 0.000 0.000 0.000; Cl -1.808 0.406 1.325; Cl -0.757 -2.111 -0.403; Br 0.723 2.294 0.278; Br 2.007 -0.473 -1.269"}}], "notes_on_the_results": {"doubts": ["CCSD(T) is unsure, since its triples move it by 0.87 eV for e⁻ + RuCl2Br2 → RuClBr2⁻ + Cl (and over 0.6 eV for 1 more threshold).", "The quintet of RuClBr2⁺ lies too close to its triplet to be sure of its spin.", "The quintet of RuCl2Br⁺ lies too close to its triplet to be sure of its spin.", "In the reference determinant of B2GP-PLYP-D3(BJ), RuCl2Br2⁻ at the neutral's structure is a mixture of spins (⟨S²⟩ is 0.94, against 0.75 for a pure doublet), which makes B2GP-PLYP-D3(BJ) less sure."]}, "run_times": ["search over shapes, conformers and spins, with the learned potential OrbMol-v2, 3 runs (4 to 5 atoms): 16 to 22 s each on 4 vCPUs (Intel Xeon).", "ωB97X-D3(BJ) relaxations of a neutral species, with its vibrations, and its single points in four functionals and with spin–orbit coupling, and its ions at that structure, its Hartree–Fock orbitals and its dipole in small fields, in PySCF (5 atoms): 3,268 s on 8 vCPUs (AMD EPYC).", "CCSD(T) in a quadruple-zeta basis, in PySCF, 18 runs (4 to 5 atoms): 438 to 5,946 s each on 16 vCPUs (AMD EPYC, Intel Xeon).", "search over the ions' shapes, conformers and spins, with the learned potential OrbMol-v2, 3 runs (4 to 5 atoms): 27 to 32 s each on 4 vCPUs (AMD EPYC, Intel Xeon).", "ωB97X-D3(BJ) relaxations of a cation, with its vibrations, and its single points in four functionals and with spin–orbit coupling, in PySCF (5 atoms): 3,479 s on 8 vCPUs (Intel Xeon).", "ωB97X-D3(BJ) relaxations of an anion, with its vibrations, and its single points in four functionals and with spin–orbit coupling, in PySCF (5 atoms): 2,821 s on 8 vCPUs (AMD EPYC).", "ωB97X-D3(BJ) relaxations of a neutral species, with its vibrations, and its single points in four functionals and with spin–orbit coupling, and its ions at that structure, its Hartree–Fock orbitals and its dipole in small fields, in PySCF, 4 runs (1 to 4 atoms): 18 to 2,749 s each on 4 vCPUs (AMD EPYC).", "ωB97X-D3(BJ) relaxations of a cation, with its vibrations, and its single points in four functionals and with spin–orbit coupling, in PySCF, 4 runs (1 to 4 atoms): 14 to 3,198 s each on 4 vCPUs (AMD EPYC).", "ωB97X-D3(BJ) relaxations of an anion, with its vibrations, and its single points in four functionals and with spin–orbit coupling, in PySCF, 4 runs (1 to 4 atoms): 13 to 2,146 s each on 4 vCPUs (AMD EPYC, Intel Xeon).", "CCSD(T) in a quadruple-zeta basis, in PySCF, 6 runs (1 atoms): 6 to 16 s each on 4 vCPUs (AMD EPYC).", "a repeat of a neutral's Hartree–Fock orbitals, in PySCF (5 atoms): 15 s on 16 vCPUs (AMD EPYC)."]}